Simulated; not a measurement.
{"formula": "CaPd2Sn2", "space_group": "P4/nmm", "property": "plasma frequency and Fermi velocity", "method": {"name": "r²SCAN", "program": "The DFT code and BoltzTraP2 26.3.1", "known_error": "In our tests on 28 metals, its plasma frequencies missed the measured ones by 13% in the median and were mostly too high, most of all in the magnets Fe and FeSn, at 1.7 and 2.6 times the measured."}, "notes": ["BoltzTraP2 interpolated the bands from 1859 irreducible k-points. The sums over the Fermi surface are at 300 K, without spin–orbit coupling. The plasma frequency is Drude's, unscreened. All electrons are taken to have one mean free path λ, which isn't calculated. Correlations that make electrons heavier are left out."], "caution": "The crystal's structure or ground state is in some doubt; see the notes after the results.", "values": {"plasma_frequency_eV": 5.23, "rms_fermi_velocity_1e5_m_per_s": 7.41, "resistivity_times_mean_free_path_1e-16_ohm_m2": 13.6, "lowest_plasma_frequency_eV": 3.57, "highest_plasma_frequency_eV": 5.89, "resistivity_times_mean_free_path_along_best_axis_1e-16_ohm_m2": 10.5, "resistivity_times_mean_free_path_along_worst_axis_1e-16_ohm_m2": 33.1}, "structure": {"origin_choice": 2, "cell": {"a": 4.519, "c": 10.914}, "sites": [["Ca", "2c", 0.25, 0.25, 0.2436], ["Pd", "2a", 0.75, 0.25, 0], ["Pd", "2c", 0.25, 0.25, 0.6348], ["Sn", "2b", 0.75, 0.25, 0.5], ["Sn", "2c", 0.25, 0.25, 0.8739]], "relaxed_in": "r²SCAN", "starting_structure": "a calculated one from the Alexandria database"}, "ground_state": {"method": "r²SCAN", "program": "dft", "energy_above_hull_meV_per_atom": 11, "magnetic_order": "none"}, "notes_on_the_results": {"notes": ["The plasma frequency is 5.89 eV in the ab plane and 3.57 along c, with a root mean square of 5.23. On their own k-mesh, these sums have 0.43 states per eV and atom at the Fermi level.", "The resistivity times λ is 10.5 × 10⁻¹⁶ Ω m² in the ab plane and 33.1 along c, with a harmonic mean of 13.6.", "The remaining notes are on the crystal's structure and ground state.", "The crystal's relaxation began in space group P2_1/m with 10 atoms in the primitive cell, and ended within 0.03 Å of the higher symmetry of space group P4/nmm.", "Learned potentials relaxed some other structures of this formula and put them higher, and DFT didn't calculate them, so one may still be lower."]}, "run_times": {"this_property": ["r²SCAN single point with band energies, 8 runs (10 atoms, 196 k-points): from 12 s (bands at 96 k-points) to 28 s (bands at 929 k-points) on 16 vCPUs (AMD EPYC), summing to 2.6 min.", "BoltzTraP2, band interpolation and Boltzmann transport, 4 runs (10 atoms): from 5 s (8 bands, 96 irreducible k-points) to 17 s (8 bands, 1,859 irreducible k-points) on 4 vCPUs (AMD EPYC), summing to 36 s.", "Together these used 44 vCPU-minutes."]}}